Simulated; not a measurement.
{"formula": "C4H3N3O4Zn", "space_group": "Pca2_1", "property": "band gap", "method": {"name": "HSE06, without phonons or spin–orbit coupling, but for the values that name the coupling", "program": "dft", "known_error": "In our tests on 150 semiconductors to which it gave 1 to 4 eV, HSE06 missed the measured gap by 0.3 eV on average, and was up to about 1 eV too narrow in ionic ones."}, "notes": ["Coordinates of k are in the reciprocal axes of the conventional cell."], "values": {"band_gap_eV": 3.35, "gap_type": "direct", "valence_top_at": "zone-boundary point k = (0, 0.5, 0)", "conduction_bottom_at": "zone-boundary point k = (0, 0.5, 0)", "least_direct_gap_eV": 3.35, "band_gap_with_spin_orbit_eV": 3.35}, "structure": {"cell": {"a": 13.982, "b": 4.546, "c": 10.662}, "sites": [["Zn", "4a", 0.1478, 0.215, 0], ["C", "4a", 0.0346, 0.7436, 0.0199], ["C", "4a", 0.1324, 0.9736, 0.7387], ["C", "4a", 0.1813, 0.9691, 0.6253], ["C", "4a", 0.2366, 0.207, 0.2591], ["O", "4a", 0.0209, 0.0171, 0.0191], ["O", "4a", 0.0876, 0.4084, 0.2557], ["O", "4a", 0.1158, 0.6333, 0.9991], ["O", "4a", 0.1766, 0.4648, 0.4224], ["N", "4a", 0.1623, 0.3701, 0.3151], ["N", "4a", 0.1853, 0.1258, 0.823], ["N", "4a", 0.2354, 0.1171, 0.1395], ["H", "4a", 0.0267, 0.4008, 0.5383], ["H", "4a", 0.064, 0.8789, 0.7621], ["H", "4a", 0.1606, 0.8716, 0.5374]], "relaxed_in": "r²SCAN+rVV10", "starting_structure": "a measured one from the Crystallography Open Database"}, "ground_state": {"method": "r²SCAN+rVV10", "program": "dft", "energy_above_hull_meV_per_atom": 388, "band_gap_eV": 2.59, "magnetic_order": "none"}, "notes_on_the_results": {"notes": ["Spin–orbit coupling doesn't change the gap in r²SCAN on this structure, and so is taken not to change HSE06's."]}, "run_times": {"this_property": ["HSE06 single point with band energies (60 atoms, 20 k-points, bands at 6 k-points): 48 s on 32 vCPUs (AMD EPYC).", "r²SCAN single point (60 atoms, 16 k-points): 33 s on 4 vCPUs (AMD EPYC).", "r²SCAN single point (60 atoms, 60 k-points): 25 s on 16 vCPUs (AMD EPYC).", "r²SCAN single point with band energies, 3 runs (60 atoms, 16 k-points): from 20 s (bands at 7 k-points) to 38 s (bands at 47 k-points) on 16 vCPUs (AMD EPYC), summing to 80 s.", "r²SCAN+SOC single point with band energies (60 atoms, 16 k-points, with a search for the band edges over many further k-points): 3.9 min on 16 vCPUs (AMD EPYC).", "Together these used 2.0 vCPU-hours.", "Of these, the runs added for a study of the band edges with spin–orbit coupling (methods run: r²SCAN, r²SCAN+SOC) used 92 vCPU-minutes.", "A calculation may also rest on runs that weren't added for it."]}}